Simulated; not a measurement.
{"formula": "C28H20N2O4", "space_group": "P-1", "property": "effective masses", "method": {"name": "r²SCAN+rVV10 without spin–orbit coupling or phonons, as the bare bands' conductivity masses, averaged over each edge's carriers at 300 K", "program": "The DFT code and BoltzTraP2 26.3.1"}, "notes": ["A carrier's mass is the harmonic mean over directions.", "The distance to the next band is the least at one k-point, among the states within 0.1 eV of the edge.", "A density-of-states mass gives the effective density of states at 300 K, and can lie under the conductivity mass where a band isn't parabolic.", "Values are capped at 50 mₑ. A heavier mass is only rough, and the interpolation's noise can make it far too light.", "Coordinates of k are in the reciprocal axes of the conventional cell.", "The remaining notes are on the crystal's structure and ground state.", "In a crystal of molecules, the gap in r²SCAN+rVV10 was typically 35 to 45% narrower than by G₀W₀ in our tests."], "values": {"electron_mass_mₑ": 10, "electron_masses_by_direction_mₑ": {"at 8° from a": 4.5, "at 8° from b": 14, "normal to the ab plane": "over 50"}, "electron_density_of_states_mass_mₑ": 8.2, "effective_density_of_conduction_states_at_300_K_per_cm3": 5.9e+20, "conduction_bottom_at": "zone-boundary point k = (0.5, 0.5, 0.5)", "distance_to_the_next_conduction_band_eV": 0.44, "hole_mass_mₑ": 6.5, "hole_masses_by_direction_mₑ": {"along a": 2.2, "at 15° from b": "over 50", "normal to the ab plane": "over 50"}, "hole_density_of_states_mass_mₑ": 8.1, "effective_density_of_valence_states_at_300_K_per_cm3": 5.8e+20, "valence_top_at": "zone-boundary point k = (0, 0.5, 0)", "distance_to_the_next_valence_band_eV": 0.16}, "structure": {"cell": {"a": 5.471, "b": 7.958, "c": 13.162, "alpha": 73.22, "beta": 82.24, "gamma": 74.44}, "sites": [["C", "2i", -0.002, 0.0986, 0.114], ["C", "2i", 0.0197, 0.7175, 0.6314], ["C", "2i", 0.0608, 0.5322, 0.676], ["C", "2i", 0.0612, 0.7596, 0.306], ["C", "2i", 0.0751, 0.7133, 0.9286], ["C", "2i", 0.095, 0.5625, 0.3483], ["C", "2i", 0.172, 0.9819, 0.8108], ["C", "2i", 0.1732, 0.1923, 0.4381], ["C", "2i", 0.2355, 0.9904, 0.0797], ["C", "2i", 0.2903, 0.471, 0.4165], ["C", "2i", 0.3064, 0.6124, 0.8977], ["C", "2i", 0.3288, 0.2864, 0.4621], ["C", "2i", 0.4054, 0.8835, 0.7804], ["C", "2i", 0.4729, 0.6977, 0.8242], ["H", "2i", 0.0544, 0.3493, 0.0124], ["H", "2i", 0.1371, 0.7921, 0.6513], ["H", "2i", 0.2119, 0.4613, 0.7293], ["H", "2i", 0.202, 0.0478, 0.4728], ["H", "2i", 0.2795, 0.8437, 0.1119], ["H", "2i", 0.3605, 0.4671, 0.9317], ["H", "2i", 0.3433, 0.3797, 0.1986], ["H", "2i", 0.4089, 0.5484, 0.4323], ["H", "2i", 0.4791, 0.2169, 0.5164], ["H", "2i", 0.5337, 0.9536, 0.7249], ["O", "2i", 0.1166, 0.1686, 0.7679], ["O", "2i", 0.175, 0.8497, 0.3323], ["N", "2i", 0.3937, 0.0634, 0.011]], "relaxed_in": "r²SCAN+rVV10", "starting_structure": "a measured one from the Crystallography Open Database"}, "ground_state": {"method": "r²SCAN+rVV10", "program": "dft", "energy_above_hull_meV_per_atom": 243, "magnetic_order": "none"}, "notes_on_the_results": {"notes": ["Electrons, whose edge lies at the zone-boundary point k = (0.5, 0.5, 0.5): 4.50 mₑ at 8° from a, 13.5 at 8° from b and 350 normal to the ab plane, with a harmonic mean of 10.0. Their density-of-states mass, with all bands and valleys, is 8.21 mₑ. At the edge's own wavevector, the next band lies 0.51 eV higher. Among the states within 0.1 eV of the edge, that vertical distance falls to about 0.44 eV.", "Holes, whose edge lies at the zone-boundary point k = (0, 0.5, 0): 2.20 mₑ along a, 180 at 15° from b and 3100 normal to the ab plane, with a harmonic mean of 6.52. Their density-of-states mass, with all bands and valleys, is 8.13 mₑ. At the edge's own wavevector, the next band lies 0.26 eV lower. Among the states within 0.1 eV of the edge, that vertical distance falls to about 0.16 eV."], "on_the_method": {"known_error": "We have no test on crystals of molecules or on bands as narrow as its electrons' and holes', whose masses depend strongly on the functional, and whose real carriers often hop as small polarons."}}, "run_times": {"this_property": ["r²SCAN+rVV10 single point with band energies, 4 runs (54 atoms, 24 k-points): from 16 s (bands at 61 k-points) to 44 s (bands at 320 k-points) on 16 vCPUs, summing to 2.2 min.", "BoltzTraP2, band interpolation and Boltzmann transport (54 atoms, 5 bands, 324 irreducible k-points): 3 s on 4 vCPUs (AMD EPYC).", "Together these used 35 vCPU-minutes."]}}